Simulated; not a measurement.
{"material": "amorphous Si₃N₄", "defect": "Ta in place of Si", "method": "These results are calculated by density functional theory, in the hybrid HSE06 unless a key names another functional. The film is modelled by 6 periodic cells, with no surface, which were chosen from 32 for a low energy, a wide gap and few dangling bonds. First learned NEP potentials quenched them from the melt at about 20 K/ps and a chosen density, with springs against gas molecules, and the learned PET-MAD-S 1.6 annealed those. r²SCAN then aged each by keeping whichever of over 100 local disturbances lowered it, and r²SCAN+rVV10 relaxed it to zero stress. Plain r²SCAN then relaxed its atoms once more. Each site is a random Si atom of a cell. The film only relaxes about the defect, and isn't melted or annealed with it, so an impurity that was there during growth may be bonded otherwise. Our plane-wave PAW DFT code relaxed each charge at fixed volume and spin, first in r²SCAN (500 eV) from distorted starts and from the neighbouring charges' structures, and then in HSE06 (450 eV) from the best of those, at Γ. Spin–orbit coupling and zero-point motion are left out. Charged cells have Kumagai and Oba's correction, and vertical levels that of Gake et al., both in our own code, with the film's dielectric constants from perturbation theory in r²SCAN, at Γ in one to three of its cells.", "known_error": "In our tests, mostly on vacancies, H and main-group guests in oxides and nitrides, a site's thermodynamic level in HSE06 moved by 0.05 eV in VASP at the same structures (root mean square), by 0.2 in a cell four times as large, and by 0.2 with 60% more starts, which moved a mean of six sites by 0.1. Most hardly moved, and a few by 1 eV or more. Those starts moved HSE06's vertical levels by 0.4 eV, and formation energies in both HSE06 and r²SCAN by 0.2, apart from two sites in Si₃N₄. Where we compared them, HSE06's gaps of such cells lay from about 1.5 eV under measured ones (SiO₂ and AlN) to about 1 over (Nb₂O₅), so whether a level near an edge is in a real film's gap isn't settled.", "check_against_measurements": "We found no measured level of an identified defect in an amorphous nitride. In HSE06, eleven vertical levels in amorphous oxides were 0.9 eV from measured absorption, photoemission and detrapping energies (root mean square), which misses our bar of 0.6, though an absorption also has the attraction that these leave out. The error in a change was 1.2 eV, against 2.1 for predicting none. HSE06's thermodynamic levels in two silicate glasses failed against redox potentials in melts: under 80% of pairs were in order, and changes were worse than predicting none. A melt compensates each charge and these cells don't, and the errors follow the defect's charge, by about 1 eV for each unit.", "definitions": "A level is the Fermi level at which two relaxed charges are equal in energy, whatever barrier lies between them. A vertical level keeps the atoms of its first charge, and has no attraction between electron and hole. Each method's edges are its own highest filled and lowest empty levels of the same cell with nothing added. They can be tail states, and they and the film's own traps can lie on the miscoordinated atoms that a fast quench leaves. U is the level at which a charge gains an electron less that at which it loses one. It is given only at sites where every carrier is on or beside the defect, and the spin on the Ta changes in both steps with no bond between anions made or broken, so its mean needn't be the difference of the mean levels. A carrier counts as spread if under about half of it lies in a sphere of 15 atoms' volume. So small a cell can't hold a shallow, hydrogen-like state. A state with no unpaired electron is spin-restricted. Each method has its own state of each charge, which is the lowest that it found, except that one with a spread carrier has to be 0.7 eV lower to count, and one with a carrier trapped elsewhere 0.5 eV. Charges that weren't tried can be lower, as the film itself can trap further carriers. A bond is any contact within 0.45 Å of the covalent radii's sum that no third atom bridges at over 80°. Formation energies have the Fermi level at the method's own valence edge, and exchange atoms with bcc Ta and Si. They leave out what the glass itself gained, where undoing the defect shows a gain. If the Ta held all the change, its formal valence would be the charge plus 4. An atom's spin or share is that in its Voronoi cell.", "charges_tried": ["+1", "0", "−1"], "site": "4 of 6", "place_angstrom": [4.2, 5.05, 8.19], "bonds_of_the_Si_that_was_there_in_r2scan": "N at 1.67, N at 1.72, N at 1.75, N at 1.80 Å", "the_host_cells_atoms_by_number_of_bonds_in_r2scan": {"N": {"2": 3, "3": 56, "4": 5}, "Si": {"4": 46, "5": 2}}, "structure_before_relaxing_made_from_the_r2scan_host": {"lattice_angstrom": [[10.895, -0.11, -0.23], [-0.111, 10.593, 0.037], [-0.231, 0.037, 10.568]], "positions_angstrom": {"N1": [8.18, 4.23, 0.93], "N2": [6.52, 0.1, 9.46], "N3": [7.82, 9.2, 4.79], "N4": [3.16, 2.53, 0.58], "N5": [0.16, 4.86, 8.09], "N6": [5.73, 0.32, 6.84], "N7": [5.23, 3.56, 2.25], "N8": [5.9, 0.13, 4.06], "N9": [1.57, 10.33, 7.78], "N10": [7.11, 6.58, 0.59], "N11": [5.29, 4.15, 7.15], "N12": [2.09, 9.65, 10.44], "N13": [7.27, 9.54, 2.02], "N14": [4.32, 7.58, 6.56], "N15": [3.23, 3.65, 5.17], "N16": [2.48, 4.24, 2.72], "N17": [7.47, 2.34, 8.16], "N18": [1.25, 0.19, 2.22], "N19": [9.86, 2.35, 6.88], "N20": [9.54, 6.27, 9.98], "N21": [8.59, 1.46, 0.4], "N22": [4.88, 6.47, 9.06], "N23": [1.02, 7.09, 6.51], "N24": [9.58, 3.28, 4.01], "N25": [4.81, 5.26, 4.49], "N26": [6.9, 1.74, 2.34], "N27": [1.92, 1.7, 6.45], "N28": [6.91, 8.38, 7.76], "N29": [8.71, 10.39, 7.96], "N30": [4.51, 9.2, 8.72], "N31": [4.66, 8.19, 0.63], "N32": [4.71, 6.1, 1.79], "N33": [8.92, 7.16, 2.11], "N34": [7.29, 5.13, 8.63], "N35": [2.18, 9.92, 4.8], "N36": [9.76, 3.53, 9.56], "N37": [10.87, 2.75, 1.55], "N38": [7.17, 5.26, 3.31], "N39": [8.37, 8.78, 10.25], "N40": [5.85, 2.62, 10.38], "N41": [7.79, 4.11, 5.99], "N42": [1.22, 1.8, 4.05], "N43": [1.27, 2.48, 8.97], "N44": [5.33, 8.03, 3.6], "N45": [9.33, 7.93, 6.5], "N46": [3.6, 4.05, 9.38], "N47": [-0.28, 8.82, 8.97], "N48": [2.66, 8.55, 2.48], "N49": [1.31, 4.8, 0.21], "N50": [10.42, 10.21, 5.78], "N51": [2.99, 6.85, 4.39], "N52": [9.47, 0.51, 3.03], "N53": [5.72, 2.46, 4.88], "N54": [2.82, 5.52, 7.28], "N55": [0.02, 5.5, 2.73], "N56": [2.38, 7.81, 8.79], "N57": [3.78, 1.49, 3.0], "N58": [8.13, 1.24, 5.53], "N59": [3.88, 1.31, 8.79], "N60": [9.49, 5.95, 4.81], "N61": [0.95, 4.51, 5.32], "N62": [0.29, 7.95, 4.06], "N63": [0.25, 8.2, 1.18], "N64": [6.75, 6.78, 5.57], "Si65": [7.53, 9.54, 8.91], "Si66": [2.08, 3.61, 10.06], "Si67": [6.29, 0.96, 5.51], "Si68": [5.5, 5.11, 2.94], "Si69": [5.27, 7.87, 7.98], "Si70": [10.62, 7.15, 2.35], "Si71": [8.03, 5.71, 1.96], "Si72": [4.94, 7.01, 5.02], "Si73": [5.34, 6.65, 0.23], "Si74": [1.35, 0.1, 6.06], "Si75": [7.65, 8.09, 6.18], "Si76": [7.79, 5.53, 4.99], "Si77": [5.13, 0.16, 8.33], "Si78": [10.46, 7.28, 5.35], "Si79": [6.63, 3.06, 1.33], "Si80": [-0.21, 3.17, 8.38], "Si81": [4.85, 3.74, 5.55], "Si82": [8.1, 0.59, 1.91], "Si83": [1.75, 2.88, 5.28], "Si84": [2.38, 0.58, 3.5], "Si85": [2.02, 8.28, 4.08], "Si86": [7.11, 1.65, 9.69], "Si87": [3.44, 8.7, 9.91], "Si88": [10.62, 5.05, 9.49], "Si89": [6.99, 3.97, 7.55], "Si90": [8.9, 2.9, 5.45], "Si91": [9.89, 9.35, 7.28], "Si92": [9.53, 2.9, 0.5], "Si93": [7.93, 5.56, 10.0], "Si94": [7.91, 8.21, 1.15], "Si95": [9.12, -0.08, 4.68], "Si96": [0.98, 4.37, 1.87], "Si97": [1.35, 9.15, 8.96], "Si98": [4.19, 7.75, 2.26], "Si99": [2.68, 7.22, 7.19], "Si100": [3.54, 2.98, 2.14], "Si101": [11.0, 1.32, 2.58], "Si102": [2.93, 5.1, 4.26], "Si103": [5.48, 1.63, 3.37], "Si104": [6.51, 9.3, 3.63], "Si105": [1.56, 9.36, 1.39], "Si106": [1.18, 5.39, 6.84], "Si107": [2.27, 1.35, 8.1], "Si108": [10.42, 4.69, 4.07], "Si109": [8.53, 1.32, 7.27], "Si110": [9.9, 7.98, 10.1], "Si111": [4.21, 2.55, 9.93], "Ta112": [4.2, 5.05, 8.19]}}, "gap_in_hse06_ev": 4.14, "gap_in_r2scan_ev": 3.26, "levels": [{"charges": "+1/0", "above_valence_edge_in_hse06_ev": 3.05, "below_conduction_edge_in_hse06_ev": 1.09, "above_valence_edge_in_r2scan_ev": 2.01}, {"charges": "0/−1", "above_valence_edge_in_hse06_ev": 1.93, "below_conduction_edge_in_hse06_ev": 2.21, "above_valence_edge_in_r2scan_ev": 1.77, "notes_on_hse06": ["Here a carrier lies mainly on the film's atoms beyond the defect's first neighbours at charge −1, in a trap that the film has anyway or that the defect made."]}, {"charges": "+1/−1", "above_valence_edge_in_hse06_ev": 2.49, "below_conduction_edge_in_hse06_ev": 1.65, "above_valence_edge_in_r2scan_ev": 1.89, "notes_on_hse06": ["Here a carrier lies mainly on the film's atoms beyond the defect's first neighbours at charge −1, in a trap that the film has anyway or that the defect made."]}], "vertical_levels": [{"from_charge": "+1", "to_charge": "0", "above_valence_edge_in_hse06_ev": 3.65, "below_conduction_edge_in_hse06_ev": 0.49}, {"from_charge": "0", "to_charge": "+1", "above_valence_edge_in_hse06_ev": 2.38, "below_conduction_edge_in_hse06_ev": 1.75}], "states_in_hse06": [{"charge": "+1", "unpaired_electrons": 0, "lowest_of_the_charges_tried_at_fermi_levels": "below 2.49 eV", "formation_energy_in_r2scan_ev": -0.68, "correction_included_in_hse06_ev": 0.39, "bonds_of_the_added_Ta": "N at 1.87, N at 1.95, N at 1.95, N at 2.00, N at 2.47, N at 2.66 Å", "unpaired_electrons_tried_in_either_method": [0], "starts": {"HSE06": 1, "r²SCAN": 7}, "largest_force_ev_per_angstrom": 0.019, "relaxed_positions_of_atoms_that_moved_over_0.15_angstrom": {"N11": [5.38, 3.91, 7.01], "N14": [4.37, 7.4, 6.69], "N22": [4.96, 6.8, 9.27], "N31": [4.67, 8.37, 0.74], "N34": [6.89, 5.03, 8.73], "Si69": [5.28, 8.02, 8.04], "Si73": [5.39, 6.85, 0.38], "Ta112": [4.48, 5.19, 8.18]}}, {"charge": "0", "unpaired_electrons": 1, "carriers": "on or beside the defect", "formation_energy_in_r2scan_ev": 1.33, "bonds_of_the_added_Ta": "N at 1.90, N at 1.99, N at 2.03, N at 2.04, N at 2.42 Å", "atoms_with_most_spin": [{"atom": "Ta112", "spin": 0.63}], "other_minima": [{"uncorrected_energy_over_this_in_hse06_ev": -0.44, "unpaired_electrons": 1, "carriers": "some trapped elsewhere in the film"}], "unpaired_electrons_tried_in_either_method": [1], "starts": {"HSE06": 3, "r²SCAN": 8}, "largest_force_ev_per_angstrom": 0.013, "relaxed_positions_of_atoms_that_moved_over_0.15_angstrom": {"N11": [5.4, 3.91, 6.97], "N22": [4.99, 6.87, 9.28], "N30": [4.42, 9.34, 8.67], "N31": [4.68, 8.4, 0.75], "N34": [6.91, 5.04, 8.73], "N53": [5.78, 2.46, 4.74], "Si69": [5.26, 8.04, 8.01], "Si73": [5.41, 6.88, 0.38], "Ta112": [4.54, 5.17, 8.26]}}, {"charge": "−1", "unpaired_electrons": 0, "carriers": "some trapped elsewhere in the film", "lowest_of_the_charges_tried_at_fermi_levels": "above 2.49 eV", "formation_energy_in_r2scan_ev": 3.1, "correction_included_in_hse06_ev": 0.1, "bonds_of_the_added_Ta": "N at 1.87, N at 1.94, N at 1.94, N at 1.99, N at 2.54, N at 2.76 Å", "trapped_pairs": [{"what": "a pair of electrons", "mainly_on": [{"atom": "Si79", "share": 0.28, "from_the_added_atom_angstrom": 4.5, "bonds": "N at 1.74, N at 1.75, N at 1.78 Å"}, {"atom": "N1", "share": 0.12, "from_the_added_atom_angstrom": 5.1, "bonds": "Si at 1.73, Si at 1.76, Si at 1.79 Å"}, {"atom": "Si68", "share": 0.1, "from_the_added_atom_angstrom": 5.2, "bonds": "N at 1.75, N at 1.75, N at 1.77, N at 1.80 Å"}]}], "other_minima": [{"uncorrected_energy_over_this_in_hse06_ev": 1.09, "unpaired_electrons": 2}], "unpaired_electrons_tried_in_either_method": [0, 2], "starts": {"HSE06": 5, "r²SCAN": 15}, "largest_force_ev_per_angstrom": 0.02, "relaxed_positions_of_atoms_that_moved_over_0.15_angstrom": {"N1": [8.66, 4.49, 0.78], "N7": [4.96, 3.36, 2.47], "N11": [5.38, 3.96, 7.01], "N14": [4.39, 7.42, 6.64], "N20": [9.49, 6.34, 9.69], "N22": [4.95, 6.78, 9.25], "N31": [4.65, 8.27, 0.76], "N34": [6.94, 5.04, 8.77], "N57": [3.68, 1.34, 3.01], "Si68": [5.64, 4.96, 2.79], "Si73": [5.42, 6.78, 0.38], "Si79": [6.38, 3.24, 1.39], "Si100": [3.37, 2.84, 2.22], "Si102": [3.06, 5.1, 4.12], "Ta112": [4.45, 5.16, 8.22]}}]}